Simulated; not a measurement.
{"formula": "K2NHS2O7", "space_group": "P2_1/c", "property": "spin–orbit splittings at the band edges", "method": {"name": "r²SCAN with spin–orbit coupling", "program": "dft", "known_error": "In our tests on 11 semiconductors with no atom heavier than tellurium, r²SCAN's split-off energies were typically 5% under the measured ones (in Carrier and Wei, arXiv:cond-mat/0403409), while its gaps are usually too narrow, and its spin splittings have had only one test against measurement (Sakano et al., arXiv:1205.3005)."}, "notes": ["The bands, and so the gap, were made self-consistent with spin–orbit coupling, with no atom moved.", "The crystal has an inversion, which with time reversal keeps every level twofold, so no band's spins are split.", "The remaining notes are on the crystal's structure and ground state.", "The gap in r²SCAN is typically 20 to 30% too narrow, by our tests."], "structure": {"cell": {"a": 7.505, "b": 10.064, "c": 10.949, "beta": 109.78}, "sites": [["K", "4e", 0.0425, 0.2487, 0.0138], ["K", "4e", 0.3454, 0.5993, 0.8165], ["N", "4e", 0.3105, 0.0048, 0.8489], ["H", "4e", 0.3559, 0.5582, 0.4271], ["S", "4e", 0.0822, 0.5447, 0.2682], ["S", "4e", 0.4384, 0.242, 0.8717], ["O", "4e", 0.0277, 0.0161, 0.1477], ["O", "4e", 0.0186, 0.0291, 0.6475], ["O", "4e", 0.1124, 0.6859, 0.2536], ["O", "4e", 0.3007, 0.1324, 0.907], ["O", "4e", 0.3694, 0.6915, 0.5685], ["O", "4e", 0.3797, 0.2487, 0.2319], ["O", "4e", 0.3942, 0.1436, 0.437]], "relaxed_in": "r²SCAN", "starting_structure": "a measured one from the Crystallography Open Database"}, "values": {"r²SCAN_gap_without_the_coupling_eV": 6.2, "r²SCAN_gap_with_the_coupling_eV": 6.2, "valence_top_at": "Γ", "conduction_bottom_at": "Γ", "valence_spin_splitting_meV": 0, "valence_spin_splitting_coefficient_α_eV_Å": 0, "conduction_spin_splitting_meV": 0, "conduction_spin_splitting_coefficient_α_eV_Å": 0}, "ground_state": {"method": "r²SCAN", "program": "dft", "energy_above_hull_meV_per_atom": 170, "magnetic_order": "none"}, "notes_on_the_results": {"notes": ["Without the coupling, neither edge is a threefold level that lies clear of the other bands, so no split-off energy is given."]}, "run_times": {"this_property": ["r²SCAN+SOC single point with band energies (52 atoms, 20 k-points, with a search for the band edges over many further k-points): 56 s on 16 vCPUs (AMD EPYC)."]}}